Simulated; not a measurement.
{"material": "V₃Ge on CdS(0001)", "family": "metallic compounds on III–V and II–VI semiconductors", "design": {"semiconductor": "CdS", "face": "(0001)", "contact": "V3Ge"}, "name": "V₃Ge on CdS(0001)", "semiconductor": "CdS", "semiconductor_face": "(0001)", "contact": "V3Ge", "contact_structure": "relaxed from COD 1538974", "contact_space_group": "Pm-3n", "spin": "none, so any magnetic order is left out", "terminating_element": null, "segregated_element": null, "method": "Periodic cells of alternating semiconductor and contact, each with two interfaces and its own orientation of the contact, which takes the strain. The learned potential PET-MAD chose each cell's endings and arrangement. Our DFT code then relaxed all but the semiconductor's middle in r²SCAN (PAW, 480 eV). A barrier joins r²SCAN's Fermi level to the bulk's HSE06 band edges through the electrostatic potential in that middle, with spin–orbit coupling in the valence edge. It is the named face's, and the interface energy is the mean of that face's and the opposite one's. The interface energy is against the bulk semiconductor and the strained contact, whose strain energy is the learned potential's, at the chemical potentials given, which are in the middle of any range that is left free, and against the pure element for any added atoms. That with no reservoir has each cell at the potentials that favour it least, of those that the two crystals allow. A relaxation has settled once its forces are under 0.12 eV/Å and the next step promises under 0.03 eV, or once they are under 0.35 eV/Å and two steps have gained under 0.03 eV.", "check_against_measurements": {"summary": "This method failed its comparison with measurements on such contacts. Against 47 published barriers of cleanly laid contacts on III–V crystals, nearly all pure metals and two on an antimony-covered face, it was 0.30 eV off (root mean square), and 0.19 eV too low on average. The difference between two contacts on one crystal was 0.22 eV off, which is worse than the 0.17 eV of predicting none, though the difference between two semiconductors under one metal did beat that. These compounds, the ordered alloys and interface energies are unchecked. So these values are this method's, and aren't known to be a real contact's.", "properties": {}}, "notes": ["with one cell, the barrier is that of the arrangement found, and another search could give a different one", "on this polar face the barrier is rough, as the potential's slope in the semiconductor's middle is followed in a straight line to the face", "every interface is clean and at 0 K; the search lets the outer 3 to 4 Å of each crystal mix, which for a reactive metal can take up most or all of the contact, as that may be only 11 Å thick", "the search is short and can miss the lowest arrangement, and the barriers have no image lowering or band bending", "the k-mesh is shifted to leave out the zone's centre, so states at a band's very edge aren't sampled; a negative barrier means that the Fermi level lies in the band, and its size is rough", "VASP supplied the band edges' small steps from the k-mesh to the true extrema, and the spin–orbit shift", "the search could add or remove outer atoms, so the element that meets the contact needn't be the one that usually ends this face", "the comparison with measurements above has no II–VI crystal; in a separate one, electron barriers on ZnS, ZnTe and CdTe were nearly 0.4 eV too low"], "caution": "Some of these results are doubtful; see the notes after them.", "electron_barrier_eV": -0.22, "hole_barrier_eV": 2.38, "hse06_band_gap_eV": 2.16, "interface_energy_J_per_m2": 0.27, "interface_energy_with_no_reservoir_J_per_m2": 1.06, "values_are": "means over the cells", "cells_without_a_result": 0, "barrier_standard_error_eV": 0.14, "barrier_standard_error_is": "from the 0.14 eV by which such a contact's cells usually scatter", "chemical_potentials_against_the_elements_eV": {"Cd": -0.81, "S": -0.81, "V": -0.26, "Ge": -0.77}, "cells": [{"contact_face": "(111)", "contact_strains_percent": [-4.9, -4.9], "area_angstrom2": 105.4, "formula": "Cd48Ge24S58V81", "electron_barrier_eV": -0.22, "hole_barrier_eV": 2.38, "interface_energy_J_per_m2": 0.27, "rough_electron_barrier_at_the_opposite_face_eV": 0.57, "k_mesh": [4, 4, 1], "largest_force_eV_per_angstrom": 0.044, "relaxation_settled": true, "thickest_mixed_layer_angstrom": 0.0, "contact_atoms": 105, "contact_atoms_over_3.6_angstrom_from_the_semiconductors": 63, "structure_from_the_learned_potential": {"lattice_angstrom": [[-2.085, 10.835, 0.0], [-8.341, -7.223, 0.0], [1.288, -3.38, 37.506]], "species": ["V", "V", "V", "V", "V", "V", "V", "V", "V", "Ge", "Ge", "Ge", "V", "V", "V", "V", "V", "V", "V", "V", "V", "Ge", "Ge", "Ge", "V", "V", "V", "V", "V", "V", "V", "V", "V", "S", "S", "S", "S", "S", "S", "S", "Cd", "Cd", "Cd", "Cd", "Cd", "Cd", "S", "S", "S", "S", "S", "S", "S", "Cd", "Cd", "Cd", "Cd", "Cd", "Cd", "Cd", "S", "S", "S", "S", "S", "S", "S", "Cd", "Cd", "Cd", "Cd", "Cd", "Cd", "Cd", "S", "S", "S", "S", "S", "S", "S", "Cd", "Cd", "Cd", "Cd", "Cd", "Cd", "Cd", "S", "S", "S", "S", "S", "S", "S", "Cd", "Cd", "Cd", "Cd", "Cd", "Cd", "Cd", "S", "S", "S", "S", "S", "S", "S", "Cd", "Cd", "Cd", "Cd", "Cd", "Cd", "Cd", "S", "S", "S", "S", "S", "S", "S", "Cd", "Cd", "Cd", "Cd", "Cd", "Cd", "Cd", "S", "S", "S", "S", "S", "S", "S", "S", "S", "V", "V", "V", "V", "V", "V", "V", "V", "V", "Ge", "Ge", "Ge", "V", "V", "V", "V", "V", "V", "V", "V", "V", "Ge", "Ge", "Ge", "V", "V", "V", "V", "V", "V", "V", "V", "V", "Ge", "Ge", "Ge", "V", "V", "V", "V", "V", "V", "V", "V", "V", "Ge", "Ge", "Ge", "V", "V", "V", "V", "V", "V", "V", "V", "V", "Ge", "Ge", "Ge", "V", "V", "V", "V", "V", "V", "V", "V", "V", "Ge", "Ge", "Ge"], "cartesian_positions_angstrom": [[-7.716, 2.851, -16.606], [-7.175, 0.078, -16.586], [-1.463, 4.04, -16.556], [-5.098, 1.91, -16.57], [-3.006, 7.949, -16.559], [-0.925, 1.329, -16.538], [-7.183, -4.094, -16.518], [-3.546, -2.005, -16.501], [-5.089, 6.169, -16.496], [-10.122, 2.828, -15.771], [-3.92, 4.019, -15.759], [-5.961, -2.026, -15.674], [-2.112, -0.725, -15.126], [-2.642, 6.064, -15.124], [-8.994, 0.668, -15.12], [-2.742, 1.945, -15.092], [-8.368, -1.908, -15.1], [-4.701, 0.034, -15.066], [-8.861, 4.888, -15.013], [-6.329, 4.088, -15.023], [-4.788, -4.14, -14.964], [-6.72, 1.65, -14.716], [-8.772, -4.352, -14.602], [-4.461, 7.694, -14.532], [-0.689, 0.536, -13.688], [-4.874, 5.323, -13.678], [-2.254, 4.184, -13.664], [-8.613, 2.902, -13.619], [-6.788, -0.529, -13.608], [-2.321, 8.65, -13.538], [-4.692, 2.447, -13.546], [-6.617, -3.63, -13.472], [-4.355, -1.924, -13.46], [-3.106, 0.438, -13.312], [-9.501, -0.856, -13.305], [-6.554, 6.602, -12.616], [-7.056, -5.873, -12.617], [-3.872, 4.059, -11.99], [-6.348, -1.966, -11.937], [-5.885, 1.113, -11.839], [-6.631, 3.782, -11.629], [-4.321, 7.984, -11.423], [-8.487, 0.986, -11.348], [-1.134, 3.592, -11.217], [-2.305, 10.087, -11.159], [-4.195, -0.735, -10.887], [-6.305, 3.685, -9.065], [-8.358, 0.031, -8.984], [-4.191, 7.171, -8.98], [-6.262, -3.62, -9.02], [-1.988, 3.601, -8.822], [-2.094, 10.818, -8.815], [-4.163, -0.007, -8.561], [-4.21, 2.522, -8.108], [-2.078, 6.045, -8.072], [-6.355, 6.066, -8.065], [-6.341, -1.324, -8.047], [-8.279, 2.41, -8.031], [-8.197, -4.783, -8.008], [-2.046, -1.318, -7.99], [-8.341, -4.816, -5.5], [-2.085, 6.019, -5.5], [-6.256, -1.204, -5.5], [-8.341, 2.408, -5.5], [-2.085, -1.204, -5.5], [-4.17, 2.408, -5.5], [-6.256, 6.019, -5.5], [-6.256, -3.612, -4.666], [-8.341, 0.0, -4.666], [-4.17, 0.0, -4.666], [-6.256, 3.612, -4.666], [0.0, 0.0, -4.666], [-2.085, 3.612, -4.666], [-4.17, 7.223, -4.666], [-6.256, -3.612, -2.112], [-8.341, 0.0, -2.112], [-4.17, 0.0, -2.112], [-6.256, 3.612, -2.112], [0.0, 0.0, -2.112], [-2.085, 3.612, -2.112], [-4.17, 7.223, -2.112], [-8.341, -4.816, -1.277], [-2.085, 6.019, -1.277], [-6.256, -1.204, -1.277], [-8.341, 2.408, -1.277], [-2.085, -1.204, -1.277], [-4.17, 2.408, -1.277], [-6.256, 6.019, -1.277], [-8.341, -4.816, 1.277], [-2.085, 6.019, 1.277], [-6.256, -1.204, 1.277], [-8.341, 2.408, 1.277], [-2.085, -1.204, 1.277], [-4.17, 2.408, 1.277], [-6.256, 6.019, 1.277], [-6.256, -3.612, 2.112], [-8.341, 0.0, 2.112], [-4.17, 0.0, 2.112], [-6.256, 3.612, 2.112], [0.0, 0.0, 2.112], [-2.085, 3.612, 2.112], [-4.17, 7.223, 2.112], [-6.256, -3.612, 4.666], [-8.341, 0.0, 4.666], [-4.17, 0.0, 4.666], [-6.256, 3.612, 4.666], [0.0, 0.0, 4.666], [-2.085, 3.612, 4.666], [-4.17, 7.223, 4.666], [-8.341, -4.816, 5.5], [-2.085, 6.019, 5.5], [-6.256, -1.204, 5.5], [-8.341, 2.408, 5.5], [-2.085, -1.204, 5.5], [-4.17, 2.408, 5.5], [-6.256, 6.019, 5.5], [-8.301, -4.837, 8.054], [-4.13, 2.436, 8.06], [-2.108, -1.253, 8.075], [-2.059, 6.032, 8.091], [-8.412, 2.468, 8.082], [-6.263, -1.244, 8.094], [-6.286, 6.033, 8.092], [-8.303, 0.048, 8.804], [-0.093, 0.029, 8.935], [-2.01, 3.618, 8.807], [-4.178, 0.008, 8.738], [-6.27, 3.601, 8.756], [-6.279, -3.644, 9.042], [-4.184, 7.185, 8.977], [-1.653, 2.578, 11.323], [-4.755, 0.533, 11.332], [-3.691, -3.409, 11.339], [-6.816, -5.514, 11.33], [-5.584, 3.667, 11.345], [-1.397, -1.167, 11.376], [-7.675, -2.354, 11.329], [-2.675, 6.575, 11.38], [-7.869, 1.346, 11.348], [-8.696, -6.514, 12.305], [-1.598, 4.713, 12.324], [-3.662, -1.295, 12.338], [-3.766, 2.56, 12.34], [-6.604, -0.519, 12.339], [-5.825, -3.444, 12.319], [-4.538, 5.522, 12.343], [-7.846, 3.482, 12.329], [-9.996, 1.373, 12.353], [-2.59, 0.657, 13.528], [-8.857, -0.561, 13.529], [-6.771, 5.468, 13.522], [-3.392, -3.214, 13.763], [-7.19, -5.327, 13.741], [-1.311, 2.81, 13.753], [-5.554, 3.274, 13.769], [-7.633, -2.747, 13.745], [-5.1, 0.687, 13.771], [-3.028, 6.711, 13.78], [-3.45, 9.303, 13.788], [-7.565, 1.587, 13.77], [-3.298, 4.263, 14.364], [-5.377, -1.761, 14.364], [-9.54, 3.066, 14.369], [-3.144, -0.895, 15.32], [-3.663, 1.901, 15.323], [-5.748, -4.121, 15.315], [-0.982, 0.952, 15.318], [-9.403, -2.104, 15.319], [-7.237, -0.256, 15.322], [-5.158, 5.766, 15.324], [-7.311, 3.919, 15.32], [-9.915, 0.699, 15.326], [-3.987, 7.875, 15.965], [-6.072, 1.855, 15.964], [-8.157, -4.167, 15.95], [-4.888, -0.292, 16.663], [-6.97, -6.311, 16.663], [-2.802, 5.728, 16.662], [-6.893, -2.067, 16.658], [-0.633, -0.857, 16.665], [-4.803, 3.956, 16.667], [-4.355, -2.914, 16.658], [-8.522, 1.908, 16.668], [-2.271, 3.106, 16.661], [-8.851, -0.549, 17.388], [-2.603, 0.651, 17.39], [-6.766, 5.464, 17.39], [-6.644, -3.88, 18.112], [-2.469, 8.174, 18.128], [-4.562, 2.157, 18.13], [-6.57, 0.404, 18.128], [-8.662, -5.627, 18.117], [-4.486, 6.416, 18.125], [-2.911, -1.799, 18.125], [-7.076, 3.018, 18.137], [-9.176, -3.0, 18.112], [-5.376, -1.766, 18.832], [-9.545, 3.064, 18.854], [-3.295, 4.267, 18.856], [-8.329, 0.915, 19.563], [-2.101, 2.108, 19.56], [-4.162, -3.925, 19.566], [-2.027, 6.39, 19.554], [-4.129, 0.371, 19.565], [-6.184, -5.662, 19.571], [-7.847, -1.737, 19.542], [-1.598, -0.521, 19.559], [-5.763, 4.301, 19.587], [-3.982, 7.869, 20.282], [-6.061, 1.88, 20.318], [-8.163, -4.176, 20.25]]}, "structure_relaxed_in_r2scan": {"lattice_angstrom": [[-2.085, 10.835, 0.0], [-8.341, -7.223, 0.0], [1.282, -3.382, 37.473]], "species": ["V", "V", "V", "V", "V", "V", "V", "V", "V", "Ge", "Ge", "Ge", "V", "V", "V", "V", "V", "V", "V", "V", "V", "Ge", "Ge", "Ge", "V", "V", "V", "V", "V", "V", "V", "V", "V", "S", "S", "S", "S", "S", "S", "S", "Cd", "Cd", "Cd", "Cd", "Cd", "Cd", "S", "S", "S", "S", "S", "S", "S", "Cd", "Cd", "Cd", "Cd", "Cd", "Cd", "Cd", "S", "S", "S", "S", "S", "S", "S", "Cd", "Cd", "Cd", "Cd", "Cd", "Cd", "Cd", "S", "S", "S", "S", "S", "S", "S", "Cd", "Cd", "Cd", "Cd", "Cd", "Cd", "Cd", "S", "S", "S", "S", "S", "S", "S", "Cd", "Cd", "Cd", "Cd", "Cd", "Cd", "Cd", "S", "S", "S", "S", "S", "S", "S", "Cd", "Cd", "Cd", "Cd", "Cd", "Cd", "Cd", "S", "S", "S", "S", "S", "S", "S", "Cd", "Cd", "Cd", "Cd", "Cd", "Cd", "Cd", "S", "S", "S", "S", "S", "S", "S", "S", "S", "V", "V", "V", "V", "V", "V", "V", "V", "V", "Ge", "Ge", "Ge", "V", "V", "V", "V", "V", "V", "V", "V", "V", "Ge", "Ge", "Ge", "V", "V", "V", "V", "V", "V", "V", "V", "V", "Ge", "Ge", "Ge", "V", "V", "V", "V", "V", "V", "V", "V", "V", "Ge", "Ge", "Ge", "V", "V", "V", "V", "V", "V", "V", "V", "V", "Ge", "Ge", "Ge", "V", "V", "V", "V", "V", "V", "V", "V", "V", "Ge", "Ge", "Ge"], "cartesian_positions_angstrom": [[-7.723, 2.845, -16.564], [-7.176, 0.079, -16.564], [-1.48, 4.042, -16.555], [-5.103, 1.916, -16.547], [-2.996, 7.932, -16.567], [-0.931, 1.321, -16.529], [-7.168, -4.078, -16.528], [-3.534, -2.001, -16.5], [-5.086, 6.157, -16.5], [-10.139, 2.828, -15.804], [-3.924, 4.028, -15.795], [-5.943, -2.022, -15.719], [-2.115, -0.717, -15.119], [-2.643, 6.066, -15.124], [-9.0, 0.683, -15.129], [-2.736, 1.964, -15.101], [-8.35, -1.908, -15.128], [-4.712, 0.056, -15.073], [-8.88, 4.889, -15.058], [-6.322, 4.052, -15.047], [-4.764, -4.144, -15.027], [-6.722, 1.627, -14.675], [-8.765, -4.336, -14.619], [-4.471, 7.693, -14.549], [-0.718, 0.576, -13.692], [-4.882, 5.315, -13.683], [-2.272, 4.194, -13.698], [-8.633, 2.926, -13.649], [-6.793, -0.575, -13.597], [-2.348, 8.662, -13.598], [-4.698, 2.454, -13.531], [-6.589, -3.575, -13.532], [-4.354, -1.904, -13.454], [-3.129, 0.437, -13.326], [-9.453, -0.878, -13.305], [-6.547, 6.639, -12.68], [-7.048, -5.862, -12.687], [-3.838, 4.07, -11.995], [-6.378, -1.995, -11.903], [-5.919, 1.118, -11.804], [-6.646, 3.745, -11.605], [-4.327, 7.965, -11.454], [-8.525, 1.022, -11.36], [-1.045, 3.479, -11.285], [-2.342, 10.144, -11.216], [-4.183, -0.738, -10.905], [-6.287, 3.684, -9.023], [-8.358, 0.028, -8.982], [-4.184, 7.176, -8.978], [-6.272, -3.634, -8.997], [-1.986, 3.587, -8.871], [-2.082, 10.805, -8.825], [-4.159, -0.02, -8.557], [-4.185, 2.504, -8.127], [-2.075, 6.024, -8.092], [-6.338, 6.075, -8.071], [-6.346, -1.32, -8.065], [-8.271, 2.404, -8.038], [-8.228, -4.804, -8.016], [-2.035, -1.316, -7.998], [-8.341, -4.816, -5.5], [-2.085, 6.019, -5.5], [-6.256, -1.204, -5.5], [-8.341, 2.408, -5.5], [-2.085, -1.204, -5.5], [-4.17, 2.408, -5.5], [-6.256, 6.019, -5.5], [-6.256, -3.612, -4.666], [-8.341, 0.0, -4.666], [-4.17, 0.0, -4.666], [-6.256, 3.612, -4.666], [0.0, 0.0, -4.666], [-2.085, 3.612, -4.666], [-4.17, 7.223, -4.666], [-6.256, -3.612, -2.112], [-8.341, 0.0, -2.112], [-4.17, 0.0, -2.112], [-6.256, 3.612, -2.112], [0.0, 0.0, -2.112], [-2.085, 3.612, -2.112], [-4.17, 7.223, -2.112], [-8.341, -4.816, -1.277], [-2.085, 6.019, -1.277], [-6.256, -1.204, -1.277], [-8.341, 2.408, -1.277], [-2.085, -1.204, -1.277], [-4.17, 2.408, -1.277], [-6.256, 6.019, -1.277], [-8.341, -4.816, 1.277], [-2.085, 6.019, 1.277], [-6.256, -1.204, 1.277], [-8.341, 2.408, 1.277], [-2.085, -1.204, 1.277], [-4.17, 2.408, 1.277], [-6.256, 6.019, 1.277], [-6.256, -3.612, 2.112], [-8.341, 0.0, 2.112], [-4.17, 0.0, 2.112], [-6.256, 3.612, 2.112], [0.0, 0.0, 2.112], [-2.085, 3.612, 2.112], [-4.17, 7.223, 2.112], [-6.256, -3.612, 4.666], [-8.341, 0.0, 4.666], [-4.17, 0.0, 4.666], [-6.256, 3.612, 4.666], [0.0, 0.0, 4.666], [-2.085, 3.612, 4.666], [-4.17, 7.223, 4.666], [-8.341, -4.816, 5.5], [-2.085, 6.019, 5.5], [-6.256, -1.204, 5.5], [-8.341, 2.408, 5.5], [-2.085, -1.204, 5.5], [-4.17, 2.408, 5.5], [-6.256, 6.019, 5.5], [-8.288, -4.809, 8.041], [-4.126, 2.454, 8.044], [-2.088, -1.221, 8.055], [-2.058, 6.057, 8.073], [-8.416, 2.468, 8.072], [-6.261, -1.236, 8.077], [-6.276, 6.053, 8.076], [-8.294, 0.042, 8.879], [-0.074, 0.067, 9.012], [-1.999, 3.648, 8.838], [-4.175, 0.016, 8.749], [-6.278, 3.62, 8.764], [-6.263, -3.634, 9.129], [-4.184, 7.222, 9.031], [-1.69, 2.556, 11.3], [-4.737, 0.505, 11.309], [-3.741, -3.407, 11.304], [-6.807, -5.589, 11.297], [-5.565, 3.69, 11.323], [-1.383, -1.149, 11.341], [-7.651, -2.326, 11.298], [-2.656, 6.537, 11.36], [-7.913, 1.333, 11.332], [-8.654, -6.549, 12.356], [-1.645, 4.662, 12.348], [-3.705, -1.331, 12.358], [-3.773, 2.602, 12.371], [-6.56, -0.538, 12.377], [-5.845, -3.418, 12.358], [-4.496, 5.49, 12.37], [-7.873, 3.447, 12.378], [-10.012, 1.403, 12.377], [-2.589, 0.65, 13.496], [-8.86, -0.578, 13.487], [-6.767, 5.46, 13.492], [-3.408, -3.23, 13.747], [-7.168, -5.356, 13.735], [-1.326, 2.795, 13.75], [-5.553, 3.284, 13.767], [-7.632, -2.738, 13.734], [-5.079, 0.671, 13.774], [-3.013, 6.694, 13.773], [-3.457, 9.309, 13.774], [-7.583, 1.563, 13.766], [-3.297, 4.255, 14.418], [-5.374, -1.77, 14.416], [-9.542, 3.048, 14.422], [-3.131, -0.897, 15.294], [-3.673, 1.883, 15.289], [-5.753, -4.141, 15.284], [-0.982, 0.952, 15.288], [-9.391, -2.116, 15.283], [-7.246, -0.26, 15.282], [-5.159, 5.768, 15.295], [-7.299, 3.912, 15.293], [-9.923, 0.67, 15.29], [-3.986, 7.869, 15.972], [-6.075, 1.844, 15.974], [-8.151, -4.174, 15.962], [-4.894, -0.3, 16.642], [-6.976, -6.321, 16.633], [-2.809, 5.723, 16.641], [-6.902, -2.076, 16.633], [-0.65, -0.866, 16.643], [-4.817, 3.944, 16.653], [-4.344, -2.928, 16.638], [-8.518, 1.895, 16.648], [-2.255, 3.096, 16.639], [-8.854, -0.559, 17.366], [-2.604, 0.647, 17.362], [-6.768, 5.455, 17.366], [-6.625, -3.882, 18.094], [-2.452, 8.167, 18.108], [-4.553, 2.147, 18.108], [-6.576, 0.395, 18.114], [-8.669, -5.634, 18.094], [-4.496, 6.409, 18.103], [-2.932, -1.792, 18.098], [-7.089, 3.013, 18.106], [-9.183, -3.006, 18.097], [-5.386, -1.769, 18.819], [-9.549, 3.058, 18.825], [-3.297, 4.257, 18.824], [-8.335, 0.917, 19.529], [-2.086, 2.109, 19.526], [-4.157, -3.919, 19.527], [-2.064, 6.39, 19.533], [-4.149, 0.363, 19.528], [-6.211, -5.667, 19.548], [-7.847, -1.748, 19.522], [-1.589, -0.539, 19.521], [-5.755, 4.293, 19.55], [-3.993, 7.876, 20.244], [-6.066, 1.87, 20.267], [-8.16, -4.176, 20.211]]}}], "notes_on_the_results": {"notes": ["in cell 1 the two interfaces together are rich in the semiconductor's anions, as the search could choose among a face's endings and add atoms; a real contact with fewer to draw on could have another barrier", "at electron barriers under 0.18 eV the Fermi level is inside r²SCAN's own conduction band, whose electrons may hold the barrier up", "the search could add or remove atoms at the chemical potentials given, as if from a reservoir, and the interface energy includes what that gained; had the two crystals been their only source, with pure elements left over, the same cells would give 1.06 J/m², or less if those elements reacted in turn", "the calculated gap is 0.2 to 0.4 eV narrower than the measured one"]}, "run_times": ["structure search with the learned potential PET-MAD (211 atoms): 1,500 s on 16 vCPUs (AMD EPYC).", "r²SCAN relaxation in our DFT code (211 atoms): 302 s on 60 vCPUs (AMD EPYC).", "r²SCAN single point in our DFT code (211 atoms): 947 s on 60 vCPUs (AMD EPYC)."]}